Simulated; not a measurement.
{"formula": "K2B12F12", "space_group": "C2/c", "property": "surface energy and band edges", "of": {"face": "(1 1 0)", "terminations": ["2 F (out of 3 F), with half a plane of K at 0.18 Å, F (out of 3 F) at 0.33 Å and 2 B at 1.14 Å beneath it as cut", "2 F (out of 3 F), with half a plane of K at 0.18 Å, F (out of 3 F) at 0.33 Å and 2 B at 1.13 Å beneath it as cut"]}, "method": {"name": "r²SCAN on a slab, with HSE06 for the band edges that are marked so", "program": "dft", "known_error": "In our tests on ten faces, ionisation energies were on average 0.4 eV off in HSE06 and 0.8 in r²SCAN, and up to 1.1 and 1.7 too low (MgO), and seven faces' affinities 0.3 and 0.4 eV off on average, and up to 0.9 and 1.2; the surface energy is untested."}, "notes": ["The band edges are the crystal's own, and leave out the face's states in the gap, which either side may hold.", "The cut isn't flat, but goes round some atoms.", "The cut breaks 15.0 K–F (2.64 to 3.44 Å) bonds per nm², for the two new faces together.", "The slab's two sides differ, so its energy and stress are their means, and any pair of numbers is in the order of the terminations.", "The slab is bare and stoichiometric. A learned potential (PET-OMat) chose its cut and starting positions, from which r²SCAN relaxed it, with its middle held. A reconstruction may have been missed.", "The remaining notes are on the crystal's structure and ground state.", "The gap in r²SCAN is typically 20 to 30% too narrow, by our tests."], "caution": "Some of these results are doubtful; see the notes after them.", "values": {"mean_surface_energy_J_per_m2": 0.15, "ionisation_energy_eV": [6.43, 6.64], "electron_affinity_eV": [3.39, 3.59], "ionisation_energy_hse06_eV": [7.11, 7.32], "electron_affinity_hse06_eV": [3.14, 3.35], "filled_surface_states_above_valence_top_eV": 0.3, "mean_tensile_surface_stress_averaged_over_directions_N_per_m": -0.2, "outer_atoms_move_out_from_slab_middle_A": [{"F": {"least": -0.1, "greatest": 0.18}}, {"F": {"least": -0.1, "greatest": 0.11}}]}, "structure": {"cell": {"a": 8.239, "b": 14.244, "c": 11.358, "beta": 93.24}, "sites": [["K", "4a", 0, 0, 0], ["K", "4e", 0, 0.3319, 0.25], ["B", "8f", 0.0329, 0.3298, 0.901], ["B", "8f", 0.0707, 0.2285, 0.8131], ["B", "8f", 0.0709, 0.4307, 0.8124], ["B", "8f", 0.1326, 0.2669, 0.672], ["B", "8f", 0.1332, 0.3921, 0.6713], ["B", "8f", 0.1969, 0.3298, 0.8031], ["F", "8f", 0.0615, 0.3312, 0.0213], ["F", "8f", 0.1217, 0.1429, 0.8595], ["F", "8f", 0.135, 0.487, 0.3604], ["F", "8f", 0.1411, 0.1654, 0.1565], ["F", "8f", 0.2393, 0.2119, 0.6127], ["F", "8f", 0.2454, 0.4436, 0.6128]], "relaxed_in": "r²SCAN", "starting_structure": "a calculated one from the Materials Project", "slab": {"atoms": 156, "thickness_A": 21.4, "surface_cell": {"a": 8.23, "b": 11.36, "gamma": 88.4}}}, "ground_state": {"method": "r²SCAN", "program": "dft", "energy_above_hull_meV_per_atom": 105, "magnetic_order": "none"}, "notes_on_the_results": {"notes": ["Relaxing moves K atoms by up to 1.1 Å, so the values are of a face that has rearranged, and may no longer end as it was cut."]}, "run_times": {"this_property": ["The learned potential PET-OMat, first guess at the structure, which DFT may not use (52 atoms): 12 s on 4 vCPUs (AMD EPYC).", "The learned potential PET-OMat, screening and relaxations of candidate slabs, 5 runs: from 4.3 min (at most 128 atoms, 1 face) to 8.2 min (at most 128 atoms, 6 faces) on 16 vCPUs (AMD EPYC), summing to 31 min.", "r²SCAN relaxation in a fixed cell, 6 runs (cell with vacuum): from 35 s (104 atoms, 4 k-points, 4 steps) to 6.2 min (260 atoms, 2 k-points, 17 steps) on 16 vCPUs (Intel Xeon), summing to 17 min.", "r²SCAN single point, 17 runs: from 15 s (52 atoms, 3×3×3 k-mesh) to 11 min (104 atoms, 49 k-points, cell with vacuum) on 16 vCPUs, summing to 28 min.", "r²SCAN single point with band energies, 5 runs: from 10 s (52 atoms, 12 k-points, bands at 1 k-point) to 13 min (260 atoms, 6 k-points, bands at 11 k-points, cell with vacuum) on 16 vCPUs (Intel Xeon), summing to 22 min.", "HSE06 single point with band energies (52 atoms, 12 k-points, bands at 3 k-points): 39 s on 32 vCPUs (Intel Xeon).", "HSE06 single point, 3 runs (cell with vacuum): from 3.9 min (104 atoms, 4 k-points) to 5.7 min (156 atoms, 2 k-points) on 16 vCPUs (Intel Xeon), summing to 14 min.", "Together these used 30 vCPU-hours.", "These runs were for 4 cuts of its faces together."]}}